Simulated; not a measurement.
{"material": "Yb on CdS(10-10)", "family": "semiconductors under one contact", "design": {"semiconductor": "CdS", "face": "(10-10)", "contact": "Yb"}, "name": "Yb on CdS(10-10)", "semiconductor": "CdS", "semiconductor_face": "(10-10)", "contact": "Yb", "contact_structure": "fcc", "contact_space_group": "Fm-3m", "spin": "none, so any magnetic order is left out", "terminating_element": null, "segregated_element": null, "method": "Periodic cells of alternating semiconductor and contact, each with two interfaces and its own orientation of the contact, which takes the strain. The learned potential PET-MAD chose each cell's endings and arrangement. Our DFT code then relaxed all but the semiconductor's middle in r²SCAN (PAW, 480 eV). A barrier joins r²SCAN's Fermi level to the bulk's HSE06 band edges through the electrostatic potential in that middle, with spin–orbit coupling in the valence edge. It and the interface energy are means of the cell's two interfaces. The interface energy is against the bulk semiconductor and the strained contact, whose strain energy is r²SCAN's, at the chemical potentials given, which are in the middle of any range that is left free, and against the pure element for any added atoms. What any stress in that crystal adds to their difference is taken out. The comparison with measurements doesn't test that strain energy. The interface energy with no reservoir has each cell at the potentials that favour it least, of those that the two crystals allow. A relaxation has settled once its forces are under 0.12 eV/Å and the next step promises under 0.03 eV, or once they are under 0.35 eV/Å and two steps have gained under 0.03 eV.", "check_against_measurements": {"summary": "The calculated electron barriers were compared with 84 published values, for cleanly laid metals and a few silicides on 16 semiconductors, and their difference between two semiconductors under one contact was 0.42 eV off (root mean square), or 0.38 eV without two partly finished cases. Diamond, SiC, GaN and ZnO were then set aside, as their barriers had been 0.6 to 1.2 eV off in separate checks of changing the contact, and on the other eleven it was 0.30 eV off, against 0.58 eV for predicting none, with barriers that were 0.16 eV too low on average, and nearly 0.4 eV on ZnS, ZnTe and CdTe. The difference between two contacts on one III–V crystal was worse than predicting none, and so was that between two nitrides or other such compounds on Si or Ge. On Ge, counting a later comparison, six of the seven contacts that were calculated under 0.35 eV measure 0.49 to 0.60. The ordered alloys, InAs, GaSb, AlSb, AlP, BP, BAs, BeTe, CdSe, the polar faces of CdS, compound contacts on any of these but Si and Ge, hole barriers, interface energies and the effect of changing the face are unchecked.", "properties": {"electron barrier": {"bar": "missed, with an error in a change of 0.42 eV, against a bar of 0.40 and 1.50 for predicting no change, once two partly finished cases are counted", "least_change_taken_as_resolved": "0.45 eV"}}, "failed": {"a barrier's change between two contacts on one III–V crystal": "an error in a change of 0.22 eV, against a bar of 0.40 and 0.17 for predicting no change", "a barrier's change between two nitrides or other such compounds on Si or Ge": "an error in a change of 0.36 eV, against a bar of 0.40 and 0.26 for predicting no change"}}, "notes": ["every interface is clean and at 0 K; the search lets the outer 3 to 4 Å of each crystal mix, which for a reactive metal can take up most or all of the contact, as that may be only 11 Å thick", "the search is short and can miss the lowest arrangement, and the barriers have no image lowering or band bending", "the k-mesh is shifted to leave out the zone's centre, so states at a band's very edge aren't sampled; a negative barrier means that the Fermi level lies in the band, and its size is rough", "VASP supplied the band edges' small steps from the k-mesh to the true extrema, and the spin–orbit shift"], "caution": "Some of these results are doubtful; see the notes after them.", "electron_barrier_eV": -0.24, "hole_barrier_eV": 2.41, "hse06_band_gap_eV": 2.16, "interface_energy_J_per_m2": -4.25, "interface_energy_with_no_reservoir_J_per_m2": -3.74, "values_are": "means over the cells", "cells_without_a_result": 0, "barrier_standard_error_eV": 0.24, "barrier_standard_error_is": "from the difference between a cell's two interfaces", "chemical_potentials_against_the_elements_eV": {"Cd": -0.81, "S": -0.81, "Yb": 0.0}, "cells": [{"contact_face": "(311)", "contact_strains_percent": [-1.8, -3.8], "area_angstrom2": 84.8, "formula": "Cd39S47Yb30", "electron_barrier_eV": -0.11, "hole_barrier_eV": 2.28, "interface_energy_J_per_m2": -4.23, "rough_electron_barriers_at_the_semiconductors_upper_and_lower_faces_from_the_field_in_its_middle_eV": [0.26, -0.49], "depth_of_the_deepest_atom_whose_bonding_differs_from_the_bulks_angstrom": 4.9, "k_mesh": [4, 4, 1], "largest_force_eV_per_angstrom": 0.125, "relaxation_settled": false, "thickest_mixed_layer_angstrom": 6.5, "contact_atoms": 30, "contact_atoms_over_3.6_angstrom_from_the_semiconductors": 2, "structure_from_the_learned_potential": {"lattice_angstrom": [[4.17, 6.778, 0.0], [-8.341, 6.778, 0.0], [1.925, 3.366, 38.044]], "species": ["S", "Cd", "S", "S", "S", "Yb", "Yb", "S", "Yb", "S", "Yb", "Yb", "S", "Cd", "S", "Cd", "Cd", "Cd", "Yb", "Cd", "S", "Yb", "Yb", "S", "S", "S", "Cd", "Cd", "Cd", "Cd", "S", "Cd", "S", "Cd", "S", "Cd", "S", "Cd", "S", "Cd", "S", "Cd", "S", "Cd", "S", "Cd", "S", "Cd", "S", "Cd", "S", "Cd", "S", "Cd", "S", "Cd", "S", "Cd", "S", "Cd", "S", "Cd", "S", "Cd", "S", "Cd", "S", "Cd", "S", "Cd", "S", "Cd", "S", "Cd", "S", "Cd", "S", "S", "S", "Cd", "S", "Cd", "Cd", "Cd", "Cd", "Cd", "Yb", "S", "Yb", "S", "Yb", "Yb", "Yb", "S", "S", "Yb", "S", "S", "S", "S", "Yb", "Yb", "Yb", "Yb", "Yb", "Yb", "Yb", "Yb", "Yb", "Yb", "Yb", "Yb", "Yb", "Yb", "Yb", "Yb"], "cartesian_positions_angstrom": [[-3.751, 9.087, -15.799], [-3.906, 13.396, -16.41], [-0.539, 4.799, -15.594], [-4.786, 5.401, -14.743], [0.243, 8.247, -14.511], [-2.321, 6.68, -14.183], [-1.296, 2.574, -13.693], [-6.749, 9.777, -13.2], [-3.989, 10.441, -13.267], [3.753, 6.459, -13.879], [1.094, 5.801, -13.2], [-6.128, 7.061, -12.836], [-1.274, 4.972, -12.01], [-0.456, 9.742, -12.145], [-3.525, 7.91, -11.979], [-5.129, 12.418, -10.588], [-2.46, 11.362, -10.65], [1.728, 8.16, -10.751], [-3.42, 5.255, -10.308], [-1.047, 7.547, -10.395], [-6.687, 7.54, -10.073], [0.216, 3.288, -10.13], [-4.349, 8.972, -9.455], [-1.988, 4.102, -8.055], [-2.1, 10.812, -7.955], [2.073, 3.999, -7.968], [-1.932, 6.819, -7.894], [2.051, 6.827, -8.177], [-6.434, 6.582, -7.678], [-4.067, 3.33, -6.64], [0.108, 7.558, -6.601], [-4.211, 10.202, -6.501], [-4.198, 7.566, -6.752], [0.026, 3.305, -6.536], [-0.129, 0.75, -6.607], [0.0, 6.781, -4.214], [0.0, 4.226, -4.214], [-4.17, 6.781, -4.214], [-4.17, 4.226, -4.214], [0.0, 0.003, -4.214], [-4.17, 11.004, -4.214], [-2.085, 3.392, -3.01], [2.085, 7.615, -3.01], [-2.085, 10.169, -3.01], [-2.085, 7.615, -3.01], [2.085, 3.392, -3.01], [-6.256, 7.615, -3.01], [2.085, 6.781, -0.602], [2.085, 4.226, -0.602], [-2.085, 6.781, -0.602], [-2.085, 4.226, -0.602], [-6.256, 6.781, -0.602], [-2.085, 11.004, -0.602], [0.0, 3.392, 0.602], [0.0, 0.837, 0.602], [-4.17, 3.392, 0.602], [0.0, 7.615, 0.602], [-4.17, 10.169, 0.602], [-4.17, 7.615, 0.602], [0.0, 0.003, 3.01], [-4.17, 11.004, 3.01], [0.0, 6.781, 3.01], [0.0, 4.226, 3.01], [-4.17, 6.781, 3.01], [-4.17, 4.226, 3.01], [2.085, 3.392, 4.214], [-6.256, 7.615, 4.214], [-2.085, 3.392, 4.214], [2.085, 7.615, 4.214], [-2.085, 10.169, 4.214], [-2.085, 7.615, 4.214], [-6.172, 6.652, 6.541], [-2.236, 10.89, 6.602], [2.068, 6.686, 6.507], [1.932, 4.117, 6.71], [-1.995, 6.932, 6.699], [-2.07, 4.31, 6.661], [0.033, 0.678, 7.665], [0.16, 7.779, 7.848], [-0.163, 3.186, 7.927], [-4.199, 7.502, 7.907], [-4.372, 10.063, 8.105], [-4.206, 3.793, 7.941], [-4.377, 12.612, 9.6], [1.081, 5.872, 9.471], [-2.123, 10.815, 9.832], [-4.199, 6.451, 10.53], [-0.361, 3.263, 10.58], [0.9, 9.004, 10.618], [-1.733, 7.757, 10.938], [-5.871, 10.819, 11.741], [0.22, 0.954, 12.316], [-0.928, 5.56, 12.473], [-5.224, 8.143, 12.764], [-3.658, 4.263, 12.587], [-2.577, 9.326, 13.041], [1.613, 7.269, 12.817], [-3.685, 11.851, 13.676], [0.527, 3.757, 14.099], [-1.672, 7.244, 14.866], [-4.269, 6.04, 14.568], [-6.22, 8.837, 15.66], [2.326, 5.802, 15.02], [0.682, 9.102, 14.819], [-2.806, 7.997, 17.566], [-2.948, 11.673, 16.553], [-1.09, 1.31, 17.891], [-0.786, 4.935, 16.501], [-3.931, 4.131, 18.396], [-6.149, 7.263, 19.53], [2.322, 4.327, 18.752], [0.058, 7.213, 20.111], [-3.34, 6.518, 21.763], [-2.877, 10.166, 20.784], [-4.72, 13.23, 21.946], [-1.133, 3.466, 21.061]]}, "structure_relaxed_in_r2scan": {"lattice_angstrom": [[4.17, 6.778, 0.0], [-8.341, 6.778, 0.0], [1.99, 3.35, 36.783]], "species": ["S", "Cd", "S", "S", "S", "Yb", "Yb", "S", "Yb", "S", "Yb", "Yb", "S", "Cd", "S", "Cd", "Cd", "Cd", "Yb", "Cd", "S", "Yb", "Yb", "S", "S", "S", "Cd", "Cd", "Cd", "Cd", "S", "Cd", "S", "Cd", "S", "Cd", "S", "Cd", "S", "Cd", "S", "Cd", "S", "Cd", "S", "Cd", "S", "Cd", "S", "Cd", "S", "Cd", "S", "Cd", "S", "Cd", "S", "Cd", "S", "Cd", "S", "Cd", "S", "Cd", "S", "Cd", "S", "Cd", "S", "Cd", "S", "Cd", "S", "Cd", "S", "Cd", "S", "S", "S", "Cd", "S", "Cd", "Cd", "Cd", "Cd", "Cd", "Yb", "S", "Yb", "S", "Yb", "Yb", "Yb", "S", "S", "Yb", "S", "S", "S", "S", "Yb", "Yb", "Yb", "Yb", "Yb", "Yb", "Yb", "Yb", "Yb", "Yb", "Yb", "Yb", "Yb", "Yb", "Yb", "Yb"], "cartesian_positions_angstrom": [[-3.523, 9.215, -15.608], [-4.049, 13.592, -15.868], [-0.405, 4.973, -15.462], [-4.515, 5.591, -14.512], [0.376, 8.299, -14.324], [-2.147, 6.818, -14.002], [-1.133, 2.592, -13.611], [-6.674, 9.77, -13.216], [-4.014, 10.432, -13.116], [3.857, 6.47, -13.267], [1.227, 5.804, -13.286], [-5.998, 7.133, -12.728], [-1.009, 5.089, -11.989], [-0.261, 9.626, -11.858], [-3.419, 8.002, -11.909], [-5.132, 12.181, -10.594], [-2.299, 11.402, -10.63], [2.132, 8.358, -10.633], [-3.114, 5.311, -10.404], [-0.556, 7.36, -10.161], [-6.398, 7.583, -10.057], [0.662, 3.289, -10.429], [-4.129, 8.941, -9.405], [-2.176, 4.098, -8.076], [-2.219, 10.829, -7.931], [1.948, 3.986, -8.003], [-2.06, 6.822, -7.892], [1.903, 6.756, -8.219], [-6.492, 6.638, -7.658], [-4.186, 3.33, -6.66], [0.004, 7.559, -6.574], [-4.364, 10.242, -6.522], [-4.292, 7.623, -6.703], [-0.138, 3.31, -6.615], [-0.25, 0.734, -6.621], [0.0, 6.781, -4.214], [0.0, 4.226, -4.214], [-4.17, 6.781, -4.214], [-4.17, 4.226, -4.214], [0.0, 0.003, -4.214], [-4.17, 11.004, -4.214], [-2.085, 3.392, -3.01], [2.085, 7.615, -3.01], [-2.085, 10.169, -3.01], [-2.085, 7.615, -3.01], [2.085, 3.392, -3.01], [-6.256, 7.615, -3.01], [2.085, 6.781, -0.602], [2.085, 4.226, -0.602], [-2.085, 6.781, -0.602], [-2.085, 4.226, -0.602], [-6.256, 6.781, -0.602], [-2.085, 11.004, -0.602], [0.0, 3.392, 0.602], [0.0, 0.837, 0.602], [-4.17, 3.392, 0.602], [0.0, 7.615, 0.602], [-4.17, 10.169, 0.602], [-4.17, 7.615, 0.602], [0.0, 0.003, 3.01], [-4.17, 11.004, 3.01], [0.0, 6.781, 3.01], [0.0, 4.226, 3.01], [-4.17, 6.781, 3.01], [-4.17, 4.226, 3.01], [2.085, 3.392, 4.214], [-6.256, 7.615, 4.214], [-2.085, 3.392, 4.214], [2.085, 7.615, 4.214], [-2.085, 10.169, 4.214], [-2.085, 7.615, 4.214], [-6.184, 6.654, 6.57], [-2.233, 10.889, 6.59], [2.119, 6.707, 6.516], [1.951, 4.122, 6.706], [-1.953, 6.894, 6.754], [-2.04, 4.278, 6.675], [0.04, 0.649, 7.736], [0.234, 7.672, 8.02], [-0.116, 3.165, 7.996], [-4.18, 7.454, 7.94], [-4.39, 10.132, 8.216], [-4.214, 3.804, 7.946], [-3.82, 12.787, 10.046], [1.679, 5.866, 9.407], [-2.116, 10.535, 9.867], [-4.333, 6.514, 10.514], [-0.35, 3.261, 10.653], [0.73, 8.953, 10.612], [-1.888, 7.832, 11.029], [-6.029, 10.657, 11.667], [0.012, 1.11, 12.549], [-1.006, 5.539, 12.301], [-5.368, 8.04, 12.712], [-3.632, 4.327, 12.43], [-2.82, 9.19, 13.145], [1.431, 7.325, 12.703], [-4.253, 11.462, 13.698], [0.381, 3.769, 13.982], [-1.756, 7.069, 14.662], [-4.325, 5.985, 14.401], [-5.969, 9.121, 15.249], [1.962, 5.841, 14.827], [0.468, 9.12, 14.623], [-2.717, 8.138, 17.041], [-3.17, 11.817, 16.19], [-0.789, 1.338, 17.248], [-1.001, 4.837, 16.211], [-4.131, 4.269, 17.855], [-5.938, 7.513, 18.872], [2.23, 4.386, 18.159], [0.304, 7.357, 19.111], [-3.099, 6.711, 20.94], [-2.972, 10.355, 20.011], [-4.692, 13.332, 20.803], [-1.049, 3.644, 20.039]]}}, {"contact_face": "(311)", "contact_strains_percent": [1.4, -0.6], "area_angstrom2": 113.1, "formula": "Cd54S61Yb39", "electron_barrier_eV": -0.37, "hole_barrier_eV": 2.54, "interface_energy_J_per_m2": -4.26, "rough_electron_barriers_at_the_semiconductors_upper_and_lower_faces_from_the_field_in_its_middle_eV": [-0.67, -0.07], "depth_of_the_deepest_atom_whose_bonding_differs_from_the_bulks_angstrom": 4.7, "k_mesh": [4, 2, 1], "largest_force_eV_per_angstrom": 0.128, "relaxation_settled": false, "thickest_mixed_layer_angstrom": 8.8, "contact_atoms": 39, "contact_atoms_over_3.6_angstrom_from_the_semiconductors": 0, "structure_from_the_learned_potential": {"lattice_angstrom": [[-8.341, 0.0, 0.0], [-4.17, -13.555, 0.0], [-1.273, 5.72, 36.924]], "species": ["Cd", "S", "S", "S", "Yb", "Yb", "Yb", "Yb", "Yb", "Yb", "S", "S", "S", "S", "Yb", "Yb", "S", "Cd", "Yb", "Yb", "Yb", "Yb", "Cd", "S", "S", "S", "Yb", "Cd", "Cd", "Cd", "S", "Cd", "Cd", "Yb", "Yb", "Cd", "S", "Cd", "S", "S", "Cd", "S", "Cd", "Cd", "S", "Cd", "S", "Cd", "S", "Cd", "S", "Cd", "S", "Cd", "S", "Cd", "S", "Cd", "S", "Cd", "S", "Cd", "S", "Cd", "S", "Cd", "S", "Cd", "S", "Cd", "S", "Cd", "S", "Cd", "S", "Cd", "S", "Cd", "S", "Cd", "S", "Cd", "S", "Cd", "S", "Cd", "S", "Cd", "S", "Cd", "S", "Cd", "S", "Cd", "S", "Cd", "S", "Cd", "S", "Cd", "S", "Cd", "S", "Cd", "S", "Cd", "S", "Cd", "Cd", "S", "S", "S", "Cd", "S", "Yb", "Yb", "Yb", "S", "S", "Yb", "Cd", "Yb", "Yb", "Cd", "Yb", "Cd", "S", "S", "S", "Yb", "Yb", "Yb", "Cd", "Yb", "Cd", "Yb", "S", "Yb", "Yb", "S", "S", "Cd", "S", "Cd", "Yb", "Yb", "Yb", "Yb", "Yb", "Yb", "Yb", "Yb", "Yb", "Yb"], "cartesian_positions_angstrom": [[-6.564, -11.19, -17.715], [-5.946, -6.274, -17.716], [-9.414, -4.052, -16.605], [-9.49, -8.112, -16.935], [-0.766, -0.848, -16.414], [-3.324, -6.194, -16.578], [-9.312, -10.995, -15.883], [-6.605, -4.124, -15.9], [-6.822, -8.14, -15.837], [-4.895, -10.992, -14.898], [-4.096, -4.087, -14.618], [-7.446, -1.978, -14.386], [-4.224, -8.155, -14.699], [-2.247, 0.127, -14.088], [-4.708, -1.256, -14.158], [-1.361, -3.965, -13.728], [-7.624, -6.095, -13.886], [-10.665, -11.08, -12.89], [-9.854, -8.013, -13.703], [-4.93, -6.17, -12.778], [-0.067, -0.298, -12.315], [-7.653, -11.768, -12.069], [-6.196, -3.179, -11.904], [-2.353, -6.215, -11.75], [-5.522, -0.545, -11.514], [-8.964, -2.911, -11.158], [-8.149, -5.728, -10.909], [-12.951, -10.05, -11.66], [-2.919, -3.742, -10.28], [-6.718, -8.702, -10.497], [-6.151, -13.097, -10.104], [-9.54, -9.222, -10.652], [-5.4, -4.632, -9.692], [-4.222, -0.965, -8.96], [-8.374, -1.144, -8.809], [-11.122, -11.732, -9.812], [-6.247, -2.757, -7.893], [-6.269, -6.853, -8.272], [-10.413, -9.278, -8.019], [-6.25, -9.488, -7.815], [-6.224, -12.146, -7.676], [-2.11, -2.609, -7.692], [-10.48, -6.912, -7.318], [-4.029, -10.137, -6.598], [-3.999, -12.74, -6.673], [-8.47, -10.134, -6.608], [-8.459, -12.725, -6.699], [-8.357, -3.555, -6.497], [-8.259, -6.058, -6.681], [-4.169, -3.513, -6.496], [-4.316, -6.038, -6.625], [-8.341, -6.774, -4.214], [-8.341, -9.329, -4.214], [-4.17, -6.774, -4.214], [-4.17, -9.329, -4.214], [-8.341, -13.552, -4.214], [-4.17, -2.551, -4.214], [-4.17, -13.552, -4.214], [-8.341, -2.551, -4.214], [-10.426, -10.163, -3.01], [-10.426, -12.718, -3.01], [-6.256, -10.163, -3.01], [-6.256, -12.718, -3.01], [-6.256, -3.386, -3.01], [-6.256, -5.94, -3.01], [-2.085, -3.386, -3.01], [-2.085, -5.94, -3.01], [-6.256, -6.774, -0.602], [-6.256, -9.329, -0.602], [-2.085, -6.774, -0.602], [-10.426, -9.329, -0.602], [-6.256, -13.552, -0.602], [-2.085, -2.551, -0.602], [-10.426, -13.552, -0.602], [-6.256, -2.551, -0.602], [-8.341, -10.163, 0.602], [-8.341, -12.718, 0.602], [-4.17, -10.163, 0.602], [-4.17, -12.718, 0.602], [-4.17, -3.386, 0.602], [-4.17, -5.94, 0.602], [-8.341, -3.386, 0.602], [-8.341, -5.94, 0.602], [-4.17, -6.774, 3.01], [-4.17, -9.329, 3.01], [-8.341, -6.774, 3.01], [-8.341, -9.329, 3.01], [-4.17, -13.552, 3.01], [-8.341, -2.551, 3.01], [-8.341, -13.552, 3.01], [-4.17, -2.551, 3.01], [-6.256, -10.163, 4.214], [-6.256, -12.718, 4.214], [-10.426, -10.163, 4.214], [-10.426, -12.718, 4.214], [-2.085, -3.386, 4.214], [-2.085, -5.94, 4.214], [-6.256, -3.386, 4.214], [-6.256, -5.94, 4.214], [-2.163, -5.639, 6.736], [-10.573, -9.354, 6.6], [-6.432, -5.663, 6.723], [-6.366, -9.458, 6.643], [-10.36, -13.841, 6.448], [-6.177, -2.903, 6.759], [-6.172, -13.922, 6.411], [-1.831, -2.919, 6.747], [-8.527, -10.618, 7.24], [-4.252, -10.644, 7.323], [-8.241, -13.062, 7.69], [-4.099, -13.13, 7.888], [-4.334, -6.35, 8.137], [-4.005, -2.828, 8.25], [-8.488, -6.205, 8.345], [-7.86, -2.313, 9.03], [-6.499, -8.189, 9.152], [-10.661, -8.208, 9.17], [-4.437, -10.014, 9.99], [-8.615, -10.042, 9.926], [-6.524, -12.059, 9.792], [-2.338, -2.89, 10.523], [-4.381, -5.277, 10.77], [-10.806, -12.08, 10.464], [-4.628, -1.144, 10.47], [-8.727, -5.42, 11.182], [-9.408, -0.658, 11.617], [-6.54, -7.222, 11.811], [-2.498, -7.229, 11.898], [-6.572, -3.657, 11.452], [-4.561, -9.167, 12.777], [-8.653, -9.117, 12.638], [-2.084, -2.988, 13.707], [-7.884, -13.109, 12.737], [-6.154, -5.099, 13.887], [-10.422, -11.699, 13.775], [-5.073, -12.746, 14.328], [-8.771, -5.059, 14.761], [-6.545, -1.348, 13.04], [-2.758, -6.588, 14.759], [-5.379, -7.371, 15.278], [-4.165, -3.877, 15.687], [-7.626, -11.079, 15.097], [-1.074, -1.581, 16.073], [-10.122, -9.547, 15.705], [-10.871, -12.476, 16.96], [-10.196, -3.967, 17.503], [-4.94, -9.748, 16.687], [-3.921, -0.832, 15.835], [-7.946, -7.298, 16.456], [-10.546, -8.282, 18.886], [-1.529, -0.161, 18.411], [-4.916, -5.921, 17.943], [-8.083, -10.849, 18.266], [-6.832, -2.759, 17.108]]}, "structure_relaxed_in_r2scan": {"lattice_angstrom": [[-8.341, 0.0, 0.0], [-4.17, -13.555, 0.0], [-1.267, 5.696, 36.188]], "species": ["Cd", "S", "S", "S", "Yb", "Yb", "Yb", "Yb", "Yb", "Yb", "S", "S", "S", "S", "Yb", "Yb", "S", "Cd", "Yb", "Yb", "Yb", "Yb", "Cd", "S", "S", "S", "Yb", "Cd", "Cd", "Cd", "S", "Cd", "Cd", "Yb", "Yb", "Cd", "S", "Cd", "S", "S", "Cd", "S", "Cd", "Cd", "S", "Cd", "S", "Cd", "S", "Cd", "S", "Cd", "S", "Cd", "S", "Cd", "S", "Cd", "S", "Cd", "S", "Cd", "S", "Cd", "S", "Cd", "S", "Cd", "S", "Cd", "S", "Cd", "S", "Cd", "S", "Cd", "S", "Cd", "S", "Cd", "S", "Cd", "S", "Cd", "S", "Cd", "S", "Cd", "S", "Cd", "S", "Cd", "S", "Cd", "S", "Cd", "S", "Cd", "S", "Cd", "S", "Cd", "S", "Cd", "S", "Cd", "S", "Cd", "Cd", "S", "S", "S", "Cd", "S", "Yb", "Yb", "Yb", "S", "S", "Yb", "Cd", "Yb", "Yb", "Cd", "Yb", "Cd", "S", "S", "S", "Yb", "Yb", "Yb", "Cd", "Yb", "Cd", "Yb", "S", "Yb", "Yb", "S", "S", "Cd", "S", "Cd", "Yb", "Yb", "Yb", "Yb", "Yb", "Yb", "Yb", "Yb", "Yb", "Yb"], "cartesian_positions_angstrom": [[-6.443, -10.921, -17.477], [-6.026, -6.22, -17.342], [-9.411, -4.019, -16.333], [-9.433, -8.136, -16.555], [-0.67, -0.77, -16.205], [-3.37, -6.166, -16.389], [-9.114, -10.93, -15.758], [-6.65, -4.12, -15.602], [-6.792, -8.059, -15.53], [-4.918, -10.895, -14.695], [-4.119, -4.07, -14.492], [-7.39, -1.925, -14.274], [-4.21, -8.088, -14.529], [-2.156, 0.158, -13.993], [-4.646, -1.276, -14.13], [-1.41, -3.966, -13.599], [-7.577, -6.059, -13.723], [-10.564, -11.174, -12.93], [-9.878, -8.04, -13.594], [-4.861, -6.102, -12.683], [-0.012, -0.324, -12.214], [-7.601, -11.954, -11.989], [-6.191, -3.181, -11.922], [-2.273, -6.099, -11.874], [-5.368, -0.572, -11.598], [-8.885, -2.897, -11.121], [-8.134, -5.65, -10.985], [-12.901, -10.178, -11.561], [-2.824, -3.684, -10.106], [-6.947, -8.761, -11.054], [-6.172, -13.248, -10.096], [-9.704, -9.39, -10.641], [-5.362, -4.59, -9.695], [-4.275, -0.937, -8.951], [-8.449, -1.133, -8.706], [-11.008, -11.988, -9.774], [-6.276, -2.678, -7.945], [-6.247, -7.008, -8.562], [-10.43, -9.266, -7.987], [-6.249, -9.551, -7.856], [-6.251, -12.19, -7.725], [-2.126, -2.488, -7.586], [-10.493, -6.88, -7.271], [-4.061, -10.134, -6.622], [-4.033, -12.752, -6.663], [-8.457, -10.119, -6.634], [-8.491, -12.739, -6.718], [-8.347, -3.583, -6.519], [-8.229, -6.075, -6.716], [-4.225, -3.524, -6.53], [-4.37, -6.044, -6.639], [-8.341, -6.774, -4.214], [-8.341, -9.329, -4.214], [-4.17, -6.774, -4.214], [-4.17, -9.329, -4.214], [-8.341, -13.552, -4.214], [-4.17, -2.551, -4.214], [-4.17, -13.552, -4.214], [-8.341, -2.551, -4.214], [-10.426, -10.163, -3.01], [-10.426, -12.718, -3.01], [-6.256, -10.163, -3.01], [-6.256, -12.718, -3.01], [-6.256, -3.386, -3.01], [-6.256, -5.94, -3.01], [-2.085, -3.386, -3.01], [-2.085, -5.94, -3.01], [-6.256, -6.774, -0.602], [-6.256, -9.329, -0.602], [-2.085, -6.774, -0.602], [-10.426, -9.329, -0.602], [-6.256, -13.552, -0.602], [-2.085, -2.551, -0.602], [-10.426, -13.552, -0.602], [-6.256, -2.551, -0.602], [-8.341, -10.163, 0.602], [-8.341, -12.718, 0.602], [-4.17, -10.163, 0.602], [-4.17, -12.718, 0.602], [-4.17, -3.386, 0.602], [-4.17, -5.94, 0.602], [-8.341, -3.386, 0.602], [-8.341, -5.94, 0.602], [-4.17, -6.774, 3.01], [-4.17, -9.329, 3.01], [-8.341, -6.774, 3.01], [-8.341, -9.329, 3.01], [-4.17, -13.552, 3.01], [-8.341, -2.551, 3.01], [-8.341, -13.552, 3.01], [-4.17, -2.551, 3.01], [-6.256, -10.163, 4.214], [-6.256, -12.718, 4.214], [-10.426, -10.163, 4.214], [-10.426, -12.718, 4.214], [-2.085, -3.386, 4.214], [-2.085, -5.94, 4.214], [-6.256, -3.386, 4.214], [-6.256, -5.94, 4.214], [-2.138, -5.7, 6.81], [-10.596, -9.325, 6.62], [-6.472, -5.759, 6.79], [-6.373, -9.382, 6.653], [-10.363, -13.871, 6.493], [-6.262, -2.932, 6.778], [-6.14, -13.958, 6.452], [-1.862, -2.949, 6.741], [-8.527, -10.569, 7.266], [-4.283, -10.62, 7.366], [-8.202, -13.026, 7.697], [-4.095, -13.115, 7.972], [-4.362, -6.418, 8.274], [-4.064, -3.003, 8.29], [-8.547, -6.298, 8.492], [-7.724, -2.239, 9.138], [-6.546, -8.2, 9.182], [-10.694, -8.229, 9.187], [-4.49, -10.0, 10.01], [-8.655, -10.044, 9.921], [-6.548, -12.012, 9.761], [-2.344, -2.967, 10.516], [-4.451, -5.341, 10.788], [-10.912, -12.049, 10.484], [-4.626, -1.01, 10.289], [-8.746, -5.46, 11.238], [-9.388, -0.669, 11.547], [-6.584, -7.23, 11.778], [-2.512, -7.292, 11.834], [-6.62, -3.727, 11.432], [-4.634, -9.077, 12.693], [-8.694, -9.086, 12.511], [-2.044, -2.973, 13.617], [-7.79, -13.114, 12.609], [-6.155, -5.039, 13.829], [-10.377, -11.731, 13.694], [-4.962, -12.844, 14.281], [-8.778, -5.091, 14.494], [-6.495, -1.321, 12.804], [-2.74, -6.52, 14.562], [-5.297, -7.28, 15.129], [-4.129, -3.856, 15.496], [-7.403, -10.984, 14.744], [-1.151, -1.636, 15.888], [-10.016, -9.516, 15.507], [-10.814, -12.413, 16.808], [-10.153, -3.987, 17.147], [-4.884, -9.686, 16.345], [-3.913, -0.784, 15.593], [-7.878, -7.263, 16.255], [-10.602, -8.228, 18.395], [-1.555, -0.216, 18.121], [-4.88, -5.837, 17.57], [-7.975, -10.87, 17.826], [-6.88, -2.527, 16.755]]}}], "notes_on_the_results": {"notes": ["in cells 1 and 2 the two interfaces together are rich in the semiconductor's anions, as the search could choose among a face's endings and add atoms; a real contact with fewer to draw on could have another barrier", "in cell 2 none of the contact's atoms is clear of the semiconductor's, so the Fermi level is the reacted layer's, which needn't be a metal", "the relaxation of cells 1 and 2 stopped before it had settled, so those values aren't a fully relaxed interface's", "Yb's 4f shell is in the valence; the metal's lattice, and so the strain energy that the interface energy rests on, depends on how that shell is treated", "a thin film of so reactive a metal may not keep the strain whose energy is taken out of the interface energy, and that strain energy is worth about 0.01 J/m², or under 1% of the interface energy", "in cell 1 part of the thin contact has sheared or left its crystal's sites, and the interface energy includes what that gained", "at electron barriers under 0.18 eV the Fermi level is inside r²SCAN's own conduction band, whose electrons may hold the barrier up", "in all of its cells the two crystals have mixed, so the interface isn't abrupt: the barrier there is that of the mixed layer found, and not of the contact's own crystal and face, and the interface energy includes the heat of that reaction, as far as this thin cell and short search let it go", "the search could add or remove atoms at the chemical potentials given, as if from a reservoir, and the interface energy includes what that gained; had the two crystals been their only source, with pure elements left over, the same cells would give −3.74 J/m², or less if those elements reacted in turn", "in cell 2 the thin contact has sheared, changed its structure or lost its order, as most atoms in its middle have left its crystal's sites, and the interface energy includes what that gained", "the learned potential has this contact's own cell up to 9% from r²SCAN's, so its choice of cells is less sure", "the calculated gap is 0.2 to 0.4 eV narrower than the measured one"]}, "run_times": ["structure search with the learned potential PET-MAD, 2 runs (116 to 154 atoms): 861 to 1,066 s each on 16 vCPUs (AMD EPYC).", "r²SCAN relaxation in our DFT code, 2 runs (116 to 154 atoms): 4,315 to 4,876 s each on 16 vCPUs (AMD EPYC).", "r²SCAN single point in our DFT code, 2 runs (116 to 154 atoms): 2,752 to 3,269 s each on 16 vCPUs (Intel Xeon).", "r²SCAN relaxation of the bulk contact, strained and unstrained, in our DFT code, 2 runs (1 atoms): 36 s each on 4 vCPUs (AMD EPYC)."]}